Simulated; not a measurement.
{"formula": "YNiBi2", "space_group": "P4/nmm", "property": "relaxed structure and formation energy", "method": {"name": "r²SCAN", "program": "dft", "known_error": "On compounds other than oxides and halides in our tests, it missed measured formation enthalpies by 0.06 eV per atom and volumes by 1.6% on average. Its competing phases and elements may have used any of our builds. Put on one zero, their energies agreed within 0.13 meV per atom in nine of ten, but about one magnetic run in fifty ended in another state."}, "notes": ["A learned potential took the relaxation's first steps, and DFT finished it. No distortion of lower symmetry was looked for, except any that an order of spins or orbitals brings, so the crystal may be unstable against one.", "The values with spin–orbit coupling rest on a further run, with no atom moved. All the others leave it out. In our tests on four compounds of Pb, formation energies lay 0.12 eV per atom below measured enthalpies on average without the coupling, and 0.03 below with it.", "The hull is built from a list of measured and predicted phases of these elements, in the same method. Most of those were relaxed by a learned potential and then loosely by DFT, which in a few left the potential's cell as it was.", "In our tests the cohesive energies of 22 transition metals missed by 0.4 eV per atom on average, and a compound carries its elements' errors in proportion.", "Without spin–orbit coupling, which lowers free atoms of Tl, Pb, Bi and Po, the cohesive energy is too high.", "The states at the Fermi level are averaged over about 0.1 eV.", "A label such as Bi1 counts that element's sites, in the structure's order.", "The formation energy is relative to hcp Y (ferromagnetic in r²SCAN, unlike the real metal; the moments lower that metal by about 40 meV per Y atom), ferromagnetic fcc Ni and rhombohedral Bi.", "Our list of phases has no other structure of this formula, so none was compared."], "structure": {"origin_choice": 2, "cell": {"a": 4.521, "c": 9.416}, "sites": [["Y", "2c", 0.25, 0.25, 0.2278], ["Ni", "2a", 0.75, 0.25, 0], ["Bi", "2b", 0.75, 0.25, 0.5], ["Bi", "2c", 0.25, 0.25, 0.8559]], "relaxed_in": "r²SCAN", "before_relaxation": {"source": "a calculated one from the Alexandria database", "space_group": "P4/nmm", "origin_choice": 2, "cell": {"a": 4.552, "c": 9.449}, "sites": [["Y", "2c", 0.25, 0.25, 0.224], ["Ni", "2a", 0.75, 0.25, 0], ["Bi", "2b", 0.75, 0.25, 0.5], ["Bi", "2c", 0.25, 0.25, 0.8507]]}}, "values": {"formation_energy_eV_per_atom": -0.504, "energy_above_hull_meV_per_atom": 63, "cohesive_energy_eV_per_atom": 3.84, "band_gap_eV": 0.0, "states_at_fermi_level_per_eV_per_atom": 0.54, "unenhanced_sommerfeld_coefficient_mJ_per_K2_per_mol_of_atoms": 1.27, "density_g_per_cm3": 9.76, "volume_Å3_per_atom": 24.06, "magnetic_order": "none", "formation_energy_with_spin_orbit_eV_per_atom": -0.47, "band_gap_with_spin_orbit_eV": 0.0, "states_at_fermi_level_with_spin_orbit_per_eV_per_atom": 0.55, "dimensions_of_bonding": 3, "is_polar": false, "nearest_neighbours_Å": {"Ni–Bi": 2.64, "Y–Ni": 3.12, "Bi–Bi": 3.2}, "neighbours": {"Y": "4 Ni at 3.12 Å and 9 Bi (4 at 3.29, 4 at 3.42 and 1 at 3.50 Å)", "Ni": "4 Bi at 2.64 Å, 4 Y at 3.12 Å and 4 Ni at 3.20 Å", "Bi1": "4 Bi at 3.20 Å and 4 Y at 3.42 Å", "Bi2": "4 Ni at 2.64 Å and 4 Y at 3.29 Å [1 more Y at 3.50 Å]"}, "lowest_mixture_of_other_formulas": [{"formula": "YNiBi", "space_group": "F-43m", "share_of_atoms": 0.75, "formation_energy_eV_per_atom": -0.755, "structure_is_from": "the Materials Project"}, {"formula": "Bi", "share_of_atoms": 0.25}], "energy_above_that_mixture_meV_per_atom": 63}, "notes_on_the_results": {"notes": ["No lower state came from starting with parallel or opposed spins."]}, "run_times": {"relaxation_and_ground_state": ["The learned potential PET-OMat, first guess at the structure, which DFT may not use (8 atoms): 6 s on 4 vCPUs (AMD EPYC).", "r²SCAN single point, 10 runs: from 6 s (8 atoms, 196 k-points, light settings) to 23 s (16 atoms, 98 k-points, spin-polarised, light settings) on 4 vCPUs (AMD EPYC), summing to 1.9 min.", "r²SCAN single point, 2 runs (16 atoms, spin-polarised, light settings): 13 s (100 k-points) and 17 s (96 k-points) on 16 vCPUs (AMD EPYC).", "r²SCAN relaxation (8 atoms, 192 k-points, 6 steps): 17 s on 4 vCPUs (AMD EPYC).", "r²SCAN single point with band energies (8 atoms, 216 k-points, bands at 126 k-points): 19 s on 4 vCPUs (AMD EPYC).", "r²SCAN single point with density of states (8 atoms, 147 k-points, 1,176-point k-mesh for the density of states): 13 s on 4 vCPUs (AMD EPYC).", "r²SCAN+SOC single point with density of states (8 atoms, 147 k-points, 1,176-point k-mesh for the density of states): 25 s on 16 vCPUs (Intel Xeon).", "Together these used 26 vCPU-minutes."]}}